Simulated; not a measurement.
{"formula": "Li3NbO4", "space_group": "I4/mmm", "property": "relaxed structure and formation energy", "method": {"name": "r²SCAN", "program": "dft", "known_error": "On oxides and halides in our tests, it missed measured formation enthalpies by 0.07 eV per atom and volumes by 1% on average. Its competing phases and elements may have used one too. Put on one zero, their energies agreed within 0.13 meV per atom in nine of ten, but about one magnetic run in fifty ended in another state."}, "notes": ["A learned potential took the relaxation's first steps, and DFT finished it. No distortion of lower symmetry was looked for, except any that an order of spins or orbitals brings, so the crystal may be unstable against one.", "The hull is built from a list of measured and predicted phases of these elements, in the same method. Most of those were relaxed by a learned potential and then loosely by DFT, which in a few left the potential's cell as it was.", "In our tests the cohesive energies of 22 transition metals missed by 0.4 eV per atom on average, and a compound carries its elements' errors in proportion.", "A label such as Li1 counts that element's sites, in the structure's order.", "The formation energy is relative to bcc Li, bcc Nb and O₂ molecules.", "The gap in r²SCAN is typically 20 to 30% too narrow, by our tests."], "structure": {"cell": {"a": 4.106, "c": 8.456}, "sites": [["Li", "2a", 0, 0, 0], ["Li", "4d", 0, 0.5, 0.25], ["Nb", "2b", 0, 0, 0.5], ["O", "4c", 0, 0.5, 0], ["O", "4e", 0, 0, 0.2741]], "relaxed_in": "r²SCAN", "before_relaxation": {"source": "a calculated one from the Materials Project", "space_group": "I4/mmm", "cell": {"a": 4.167, "c": 8.603}, "sites": [["Li", "2a", 0, 0, 0], ["Li", "4d", 0, 0.5, 0.25], ["Nb", "2b", 0, 0, 0.5], ["O", "4c", 0, 0.5, 0], ["O", "4e", 0, 0, 0.2745]]}}, "values": {"formation_energy_eV_per_atom": -2.565, "energy_above_hull_meV_per_atom": 62, "cohesive_energy_eV_per_atom": 5.38, "band_gap_eV": 1.66, "gap_is_direct": true, "least_direct_gap_eV": 1.66, "density_g_per_cm3": 4.14, "volume_Å3_per_atom": 8.91, "magnetic_order": "none", "dimensions_of_bonding": 3, "is_polar": false, "nearest_neighbours_Å": {"Nb–O": 1.91, "Li–O": 2.05}, "neighbours": {"Li1": "6 O (4 at 2.05 and 2 at 2.32 Å) [LiO₆ octahedron, uneven bonds]", "Li2": "6 O (4 at 2.06 and 2 at 2.11 Å) [LiO₆ octahedron, angles 84 to 96°]", "Nb": "6 O (2 at 1.91 and 4 at 2.05 Å) [NbO₆ octahedron]", "O1": "4 Li (2 at 2.05 and 2 at 2.11 Å) and 2 Nb at 2.05 Å", "O2": "1 Nb at 1.91 Å and 5 Li (4 at 2.06 and 1 at 2.32 Å)"}, "shortest_distances_of_other_pairs_Å": {"Li–Li": 2.9, "Li–Nb": 2.9}, "lowest_mixture_of_other_formulas": [{"formula": "Li8Nb2O9", "space_group": "P-1", "share_of_atoms": 0.792, "formation_energy_eV_per_atom": -2.539, "structure_is_from": "the Materials Project"}, {"formula": "LiNbO3", "space_group": "R3c", "share_of_atoms": 0.208, "formation_energy_eV_per_atom": -2.797, "structure_is_from": "the Materials Project"}], "energy_above_that_mixture_meV_per_atom": 27}, "measured": ["Measured on Li3NbO4 (C2/m): volume 9.39 Å³/atom (20 K, diffraction).", "Measured on Li3NbO4 (C2/m): volume 9.48 Å³/atom (300 K, diffraction)."], "notes_on_the_results": {"notes": ["Through its 6 O, Li1 shares edges with 8 Li and 4 Nb, and corners with 4 Li (Li–O–Li 180°) and 2 Nb. Through its 6 O, Li2 shares edges with 8 Li and 4 Nb, and corners with 6 Li (Li–O–Li 169 to 180°). Through its 6 O, Nb shares edges with 12 Li, and corners with 2 Li and 4 Nb (Nb–O–Nb 180°).", "The crystal lies 62 meV per atom above another structure of this formula, a measured one (COD 2009724) in space group I-43m. That structure has a formation energy of −2.628 eV per atom and 9.3 Å³ per atom, and is listed with 32 atoms in its primitive cell. On its own mesh of k-points, that structure's gap is 4.5 eV in r²SCAN.", "No moments survive from a start with parallel spins.", "The band gap is direct, at Γ. The valence bands are as high at a point near k = (0.5, 0.5, 0.25), to within 0.01 eV. Here k is in the reciprocal axes of the conventional cell."]}, "run_times": {"relaxation_and_ground_state": ["The learned potential PET-MAD, first guess at the structure, which DFT may not use (8 atoms): 9 s on 4 vCPUs (Intel Xeon).", "r²SCAN single point, 2 runs (8 atoms): 5 s (600 k-points) and 7 s (128 k-points, spin-polarised) on 4 vCPUs (AMD EPYC).", "r²SCAN relaxation (8 atoms, 128 k-points, 6 steps): 7 s on 4 vCPUs (AMD EPYC).", "r²SCAN single point with band energies, 2 runs (8 atoms, 128 k-points): 4 s (bands at 10 k-points) and 8 s (bands at 90 k-points) on 4 vCPUs (AMD EPYC).", "Together these used 2.7 vCPU-minutes."]}}